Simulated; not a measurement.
{"material": "amorphous Hf₀.₈Nb₀.₂O₁.₈N₀.₂ on 4H-SiC", "family": "amorphous insulators on GaN and silicon carbide", "design": {"channel": "4H-SiC", "host": "Hf", "guest": "Nb", "share": 0.2, "nitrogen": 0.1}, "what": "one cell of amorphous Hf₀.₈Nb₀.₂O₁.₈N₀.₂", "formula": "Hf28Nb7N7O63", "method": "Quenched from the melt with the learned potential PET-MAD, which also gave the vibrations, and relaxed with its cell in r²SCAN (our DFT code). The gap with vibrations is from one snapshot, so its difference from the gap at rest is noisy. A gap is at Γ. It passes over one filled level for every 20 anions, and up to as many empty ones that are spread over fewer than ten atoms. The optical permittivity is from r²SCAN in VASP.", "check_against_measurements": {"summary": "Barriers for holes were compared with 18 photoemission values from three groups, mostly of simple oxides on GaN. A change of insulator within one group's values was 0.63 eV off, against 1.03 eV for predicting no change, but among the metal oxides alone it was hardly better than predicting no change. Barriers for electrons failed the same check (1.6 eV off, no better than no change), and oxynitrides, the interface's own dipole and the other properties are unchecked.", "properties": {"barrier for holes": {"bar": "missed, with an error in a change of 0.63 eV, where 0.5 was allowed and predicting no change gives 1.03", "least_change_taken_as_resolved": "0.65 eV"}}, "failed": {"barrier for electrons": "an error in a change of 1.63 eV, against a bar of 0.50 and 1.60 for predicting no change"}}, "known_limit": "Against 12 measured cases on GaN and SiC, ten of this method's conduction edges were within about 0.8 eV, as often high as low. MgO's was about 3 eV too low, and that of an oxide of Al and Ti 1.5 eV too high. So a change in the barrier for electrons between insulators was no better than predicting none.", "caveats": ["By our own rule, a cell is partly crystallised if its cations' strongest Bragg peak is over half a perfect crystal's. Glassy ones have 0.15 to 0.4 of it, and some lie between.", "The hybrid's gaps of these glasses can miss those of real films by about 2 eV either way. Silica's is 9.9 eV against a measured 8.9 (Afanas'ev and Stesmans, 2000), and MgO's barriers on GaN are 2.3 eV for holes and 0.1 for electrons, against a measured 1.2 and 2.8 (Supardan and colleagues, 2019)."], "quench_ps": 13.8, "partly_crystallised": false, "density_g_cm3": 8.033, "optical_permittivity_zz": 4.591, "gap_ev": {"r2scan": 3.817, "hse06": 4.847, "dielectric_dependent_pbe0": 5.322, "dielectric_dependent_pbe0_with_vibrations": 5.052}, "cations": {"Hf": {"anions_around": 6.179, "median_bond_angstrom": 2.108}, "Nb": {"anions_around": 6.0, "median_bond_angstrom": 1.994}}, "largest_force_left_ev_angstrom": 0.03, "structure_from_learned_potential": {"lattice_angstrom": [[11.188, 0.0, 0.0], [0.0, 11.188, 0.0], [0.0, 0.0, 11.188]], "sites_fractional": [["O", 0.931, 0.2728, 0.9757], ["O", 0.3321, 0.9484, 0.6777], ["O", 0.9595, 0.7296, 0.3381], ["O", 0.0947, 0.1508, 0.7348], ["O", 0.0195, 0.3142, 0.5577], ["O", 0.8127, 0.8997, 0.4691], ["Hf", 0.3453, 0.4829, 0.0391], ["Hf", 0.6836, 0.0674, 0.8586], ["Hf", 0.5547, 0.6951, 0.2349], ["Hf", 0.4806, 0.9055, 0.988], ["Hf", 0.1871, 0.8612, 0.6402], ["Hf", 0.0792, 0.6443, 0.4461], ["Hf", 0.6371, 0.7793, 0.7494], ["N", 0.6466, 0.2478, 0.8968], ["O", 0.8497, 0.1563, 0.8019], ["O", 0.2807, 0.7448, 0.5376], ["Hf", 0.0907, 0.8413, 0.9147], ["N", 0.4345, 0.8299, 0.1585], ["O", 0.1545, 0.9822, 0.4976], ["Hf", 0.9513, 0.0883, 0.1842], ["O", 0.0323, 0.9171, 0.7559], ["O", 0.6325, 0.9868, 0.0114], ["Nb", 0.2442, 0.2477, 0.7763], ["Hf", 0.1347, 0.3602, 0.2468], ["O", 0.7263, 0.6306, 0.3112], ["O", 0.7953, 0.7354, 0.6486], ["O", 0.8191, 0.2036, 0.1853], ["O", 0.5135, 0.412, 0.6662], ["O", 0.6771, 0.8455, 0.2807], ["O", 0.5357, 0.9567, 0.8093], ["Nb", 0.0066, 0.1431, 0.8863], ["Hf", 0.8698, 0.39, 0.1328], ["O", 0.9147, 0.9165, 0.2193], ["Hf", 0.7967, 0.3385, 0.8637], ["O", 0.9177, 0.0757, 0.5887], ["O", 0.4117, 0.1875, 0.7518], ["N", 0.7006, 0.6076, 0.8128], ["O", 0.1375, 0.566, 0.6011], ["Hf", 0.8885, 0.892, 0.6395], ["O", 0.3439, 0.3363, 0.9064], ["O", 0.3372, 0.4066, 0.4965], ["N", 0.0205, 0.0185, 0.9979], ["O", 0.2389, 0.6148, 0.1361], ["Hf", 0.6788, 0.2393, 0.3193], ["O", 0.5433, 0.7485, 0.9116], ["O", 0.7725, 0.3622, 0.6891], ["O", 0.1465, 0.4916, 0.3836], ["Hf", 0.8112, 0.5516, 0.6621], ["O", 0.0791, 0.7791, 0.0912], ["O", 0.9989, 0.082, 0.3587], ["Hf", 0.8297, 0.7432, 0.2138], ["O", 0.1775, 0.263, 0.3981], ["O", 0.9437, 0.4953, 0.7727], ["Nb", 0.6637, 0.9466, 0.4178], ["O", 0.9039, 0.592, 0.14], ["O", 0.3963, 0.0566, 0.0736], ["O", 0.78, 0.3117, 0.4511], ["N", 0.5205, 0.3168, 0.3899], ["O", 0.6894, 0.5167, 0.5246], ["O", 0.7688, 0.9203, 0.7771], ["Hf", 0.1097, 0.5668, 0.7824], ["O", 0.0512, 0.4236, 0.0966], ["O", 0.5117, 0.6958, 0.6493], ["O", 0.7579, 0.4582, 0.9989], ["O", 0.7111, 0.1084, 0.4541], ["O", 0.6449, 0.1273, 0.6802], ["Hf", 0.8087, 0.4865, 0.3859], ["Hf", 0.4419, 0.0062, 0.2496], ["Hf", 0.2474, 0.791, 0.1695], ["Nb", 0.4447, 0.7605, 0.509], ["N", 0.1897, 0.3959, 0.731], ["O", 0.2513, 0.9005, 0.9875], ["Hf", 0.5053, 0.3354, 0.8215], ["Nb", 0.3694, 0.2384, 0.4246], ["O", 0.1794, 0.7665, 0.3349], ["Hf", 0.2162, 0.0745, 0.0767], ["O", 0.1999, 0.5347, 0.9336], ["Hf", 0.0679, 0.5992, 0.0582], ["O", 0.5999, 0.0712, 0.2744], ["O", 0.0306, 0.8033, 0.5433], ["O", 0.1853, 0.7451, 0.7814], ["Hf", 0.7876, 0.2016, 0.5983], ["O", 0.9214, 0.5608, 0.5084], ["O", 0.101, 0.1905, 0.1668], ["Hf", 0.0784, 0.1437, 0.5193], ["N", 0.4815, 0.6361, 0.4039], ["O", 0.1795, 0.9622, 0.2188], ["O", 0.5891, 0.8974, 0.5754], ["O", 0.4886, 0.5756, 0.1231], ["O", 0.7199, 0.4011, 0.2421], ["O", 0.6897, 0.7023, 0.0918], ["Nb", 0.1677, 0.396, 0.5482], ["O", 0.4728, 0.8913, 0.3907], ["O", 0.1768, 0.1846, 0.9323], ["O", 0.4437, 0.1066, 0.4932], ["Hf", 0.0492, 0.8981, 0.358], ["Hf", 0.5154, 0.468, 0.5008], ["Hf", 0.4765, 0.0451, 0.6565], ["O", 0.0103, 0.6768, 0.9046], ["O", 0.9488, 0.3997, 0.296], ["O", 0.5044, 0.4864, 0.9253], ["O", 0.341, 0.1485, 0.2828], ["O", 0.2459, 0.22, 0.5903], ["O", 0.292, 0.3767, 0.1663], ["Nb", 0.6345, 0.5941, 0.9648]]}, "structure_after_r2scan": {"lattice_angstrom": [[10.965, -0.102, 0.237], [-0.102, 11.072, -0.128], [0.237, -0.128, 11.509]], "sites_fractional": [["O", 0.9293, 0.278, 0.9755], ["O", 0.3473, 0.9209, 0.636], ["O", 0.9331, 0.6847, 0.3495], ["O", 0.1, 0.1383, 0.7454], ["O", 0.0048, 0.2995, 0.5704], ["O", 0.8201, 0.8951, 0.464], ["Hf", 0.3465, 0.4809, 0.0374], ["Hf", 0.6779, 0.0726, 0.8532], ["Hf", 0.5479, 0.6973, 0.2325], ["Hf", 0.4736, 0.9074, 0.9826], ["Hf", 0.1798, 0.8553, 0.6363], ["Hf", 0.0812, 0.6395, 0.4529], ["Hf", 0.6267, 0.7646, 0.751], ["N", 0.6447, 0.2536, 0.8906], ["O", 0.8524, 0.1534, 0.8083], ["O", 0.2577, 0.7349, 0.522], ["Hf", 0.0993, 0.8454, 0.9119], ["N", 0.4324, 0.8315, 0.1548], ["O", 0.1412, 0.9719, 0.505], ["Hf", 0.9609, 0.0774, 0.1884], ["O", 0.0229, 0.9089, 0.7598], ["O", 0.6317, 0.9895, 0.9994], ["Nb", 0.2414, 0.2494, 0.777], ["Hf", 0.1401, 0.3597, 0.2499], ["O", 0.7085, 0.6238, 0.3012], ["O", 0.7851, 0.7297, 0.6467], ["O", 0.8324, 0.1963, 0.1929], ["O", 0.5088, 0.4253, 0.6684], ["O", 0.6791, 0.8466, 0.2813], ["O", 0.52, 0.9609, 0.8079], ["Nb", 0.005, 0.1379, 0.8925], ["Hf", 0.8767, 0.3877, 0.1301], ["O", 0.9243, 0.8982, 0.2289], ["Hf", 0.8035, 0.3429, 0.8615], ["O", 0.9183, 0.0692, 0.5906], ["O", 0.4091, 0.1864, 0.7454], ["N", 0.6969, 0.6025, 0.814], ["O", 0.1306, 0.5635, 0.6076], ["Hf", 0.8778, 0.8925, 0.648], ["O", 0.3412, 0.3373, 0.8998], ["O", 0.3326, 0.4153, 0.5085], ["N", 0.0187, 0.0149, 0.003], ["O", 0.241, 0.6102, 0.1449], ["Hf", 0.6834, 0.2438, 0.3255], ["O", 0.54, 0.7463, 0.9143], ["O", 0.7652, 0.3606, 0.6905], ["O", 0.1532, 0.4901, 0.3883], ["Hf", 0.809, 0.5453, 0.6602], ["O", 0.1071, 0.7856, 0.0819], ["O", 0.0025, 0.0737, 0.3604], ["Hf", 0.8278, 0.7317, 0.2133], ["O", 0.1741, 0.2668, 0.4047], ["O", 0.9379, 0.4948, 0.7771], ["Nb", 0.6591, 0.9524, 0.4106], ["O", 0.9074, 0.5879, 0.1327], ["O", 0.4118, 0.0707, 0.0748], ["O", 0.788, 0.3207, 0.4482], ["N", 0.5288, 0.3338, 0.4045], ["O", 0.6916, 0.5256, 0.5213], ["O", 0.7522, 0.9115, 0.7773], ["Hf", 0.1101, 0.5674, 0.7858], ["O", 0.0651, 0.4222, 0.0982], ["O", 0.5022, 0.6941, 0.6362], ["O", 0.7596, 0.4599, 0.9999], ["O", 0.7265, 0.1094, 0.4478], ["O", 0.6545, 0.124, 0.6727], ["Hf", 0.816, 0.5025, 0.3817], ["Hf", 0.4328, 0.0106, 0.2443], ["Hf", 0.2437, 0.7911, 0.1909], ["Nb", 0.432, 0.7724, 0.5076], ["N", 0.1829, 0.3952, 0.7309], ["O", 0.2649, 0.9316, 0.9518], ["Hf", 0.507, 0.3383, 0.813], ["Nb", 0.3782, 0.2468, 0.4366], ["O", 0.144, 0.7791, 0.3381], ["Hf", 0.2322, 0.0832, 0.063], ["O", 0.2078, 0.5409, 0.9315], ["Hf", 0.0792, 0.5993, 0.0575], ["O", 0.6, 0.0724, 0.2823], ["O", 0.0148, 0.7917, 0.5541], ["O", 0.1899, 0.746, 0.7767], ["Hf", 0.8005, 0.2112, 0.5871], ["O", 0.9277, 0.5412, 0.5189], ["O", 0.1075, 0.1865, 0.1718], ["Hf", 0.0824, 0.1388, 0.5142], ["N", 0.4705, 0.6486, 0.4004], ["O", 0.229, 0.9746, 0.2038], ["O", 0.588, 0.9001, 0.5612], ["O", 0.4923, 0.5751, 0.1186], ["O", 0.7286, 0.3986, 0.2434], ["O", 0.6943, 0.7073, 0.0903], ["Nb", 0.1601, 0.3942, 0.5542], ["O", 0.4645, 0.8998, 0.3866], ["O", 0.1701, 0.197, 0.9354], ["O", 0.4541, 0.1176, 0.5021], ["Hf", 0.9991, 0.8908, 0.3915], ["Hf", 0.5119, 0.4904, 0.5113], ["Hf", 0.4838, 0.0436, 0.6534], ["O", 0.0146, 0.6781, 0.9124], ["O", 0.9558, 0.4074, 0.2894], ["O", 0.5073, 0.4814, 0.9271], ["O", 0.3562, 0.1661, 0.2954], ["O", 0.2423, 0.2197, 0.5902], ["O", 0.2988, 0.3692, 0.1587], ["Nb", 0.6389, 0.5921, 0.9695]]}, "run_times": ["r²SCAN and HSE06 on the channel's crystal in our DFT code (8 atoms): 8 s on 16 vCPUs (Intel Xeon).", "melt, quench and vibrations of the glass with PET-MAD, 6 runs (105 atoms): 1,844 to 2,011 s each on 4 vCPUs (AMD EPYC).", "r²SCAN relaxation of the glass in our DFT code, 6 runs (105 atoms): 207 to 831 s each on 16 vCPUs (AMD EPYC, Intel Xeon).", "levels of the glass in our DFT code, once with HSE06 and twice with dielectric-dependent PBE0, 6 runs (105 atoms): 515 to 968 s each on 16 vCPUs (AMD EPYC, Intel Xeon).", "melt and quench of the insulator on the channel with PET-MAD, 10 runs (269 atoms): 664 to 19,338 s each on 16 vCPUs (AMD EPYC, Intel Xeon).", "r²SCAN relaxation of the stack in our DFT code, 10 runs (365 atoms): 257 to 823 s each on 16 vCPUs (AMD EPYC, Intel Xeon)."]}